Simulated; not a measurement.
{"formula": "SrAuIn", "space_group": "P-62m", "property": "orbital make-up of the electronic states", "method": {"name": "r²SCAN, with Löwdin's projections of the states", "program": "our DFT code", "known_error": "In our tests on 61 crystals, our DFT code and VASP agreed within 0.05 eV on a centre and 1 point on a share nine times in ten, but another choice of orbitals often changes a share by 10 to 60% of itself, and typically moves a centre by 0.1 eV, or by 0.3 for an early metal's d and 0.7 for a metal's p."}, "notes": ["Our DFT code projects the states on free atoms' orbitals, made orthogonal by Löwdin's method, and our own script averages over energy, so counts and shares are approximate.", "A shell's centre is the mean energy of the middle 80% of its filled states, over all its element's atoms, and its marks are the means around their 10% and 90% points. Its count includes its share of the bonds, so a formally empty shell has one too.", "Energies are from the Fermi level, and states are counted down to −12 eV, or −17 for In 5s and In 5p. A shell may have gaps between its marks, so its centre is a mean and needn't be a level. Weight in a distant band can pull a mark far out, and the centre too.", "Densities of states are of both spins, and are converged to about 5%, except beside narrow peaks and in dips. Those at the Fermi level are averaged over about 0.1 eV, so beside a steep edge they take in its tail.", "The rest of the states lies in shells that aren't named, such as most elements' outer s, or in no orbital, as between the atoms. Most metals' empty p shells aren't projected on, so their neighbours' counts and shares take in part of that weight.", "The empty d shell of Sr is projected on for the shares, and not for the counts.", "The d shell of Sr is wide enough to take in part of the neighbours' states, so its weight at the Fermi level can be too high.", "These states are calculated without spin–orbit coupling, which would split Au 5d and In 5p."], "caution": "The crystal's structure or ground state is in some doubt; see the notes after the results.", "structure": {"cell": {"a": 7.913, "c": 4.374}, "sites": [["Sr", "3f", 0.4125, 0, 0], ["Au", "1a", 0, 0, 0], ["Au", "2d", "1/3", "2/3", 0.5], ["In", "3g", 0.758, 0, 0.5]], "relaxed_in": "r²SCAN", "starting_structure": "a calculated one from the Alexandria database"}, "values": {"filled_shells": {"Au 5d": {"electrons_per_atom": 9.7, "centre_eV": -4.79, "lower_mark_eV": -5.3, "upper_mark_eV": -4.3}, "In 5s": {"electrons_per_atom": 1.5, "centre_eV": -5.27, "lower_mark_eV": -7.8, "upper_mark_eV": -1.8}, "In 5p": {"electrons_per_atom": 2.6, "centre_eV": -2.32, "lower_mark_eV": -5.7, "upper_mark_eV": -0.3}}, "states_at_the_fermi_level_per_eV_per_atom": 0.53, "mean_states_per_eV_per_atom_in_ranges_from_the_fermi_level": {"−1.5 to 0 eV": 0.43, "−0.3 to 0 eV": 0.49, "0 to 0.3 eV": 0.61, "0 to 1.5 eV": 0.44}, "shares_at_the_fermi_level_percent": {"In 5p": 43, "Sr 4d": 36, "Au 5d": 5, "In 5s": 2, "the rest": 15}, "states_at_the_fermi_level_per_eV_per_atom_of_its_element": {"Sr 4d": 0.57, "Au 5d": 0.072, "In 5s": 0.036, "In 5p": 0.68}}, "ground_state": {"method": "r²SCAN", "program": "our DFT code", "energy_above_hull_meV_per_atom": 20, "magnetic_order": "none"}, "notes_on_the_results": {"notes": ["Within 1.5 eV of the Fermi level the density of states, per eV and atom and averaged over about 0.1 eV, is highest (0.65) at +0.30 eV. It stays above half of that from −1.33 to +0.68 eV. Within 1.5 eV of the Fermi level it is lowest (0.26) at the lower end of that range.", "The remaining notes are on the crystal's structure and ground state.", "The crystal lies 20 meV per atom above another structure of this formula, one from the Materials Project in space group Pnma."]}, "run_times": {"this_property": ["Our DFT code, r²SCAN single point with density of states, 2 runs (9 atoms, 200 k-points, 1,500-point k-mesh for the density of states): 24 to 30 s each on 16 vCPUs (AMD EPYC).", "Of these, the runs added for the analysis of the shells (methods run: r²SCAN) used 6.4 vCPU-minutes.", "Of these, the runs added for the analysis of the Fermi level (methods run: r²SCAN) used 8.0 vCPU-minutes.", "A calculation may also rest on runs that weren't added for it."]}}